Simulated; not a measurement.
{"formula": "CuWO4", "space_group": "P-1", "property": "surface energy and band edges", "of": {"face": "(2 2 1)", "termination": "half a plane of O, with half a plane of O at 1.50 Å and CuO at 1.67 Å beneath it as cut"}, "method": {"name": "r²SCAN on a slab, with HSE06 for the band edges that are marked so", "program": "dft", "known_error": "Magnets with a gap are untested, and on ten faces of other crystals ionisation energies were on average 0.8 eV too low in r²SCAN and 0.4 eV off in HSE06, and up to 1.7 and 1.1 too low."}, "notes": ["The slab was started in the crystal's magnetic order, and no other was tried at the face.", "The band edges are the crystal's own, and leave out the face's states in the gap.", "The moments are sizes, for each element's outermost atoms, however deep those lie. Each is within a sphere whose radius is about 0.4 of its atom's shortest bond, so a change in that bond at the face changes the value by that alone.", "The cut isn't flat, but goes round some atoms.", "The slab's atoms weren't shaken in DFT, so any distortion that orders the orbitals at the face may have been missed. In our tests with a U on six faces whose ions have a choice of orbitals, shaking lowered two surface energies, by 12 and 23%.", "The slab is bare and stoichiometric. A learned potential (PET-OMat) chose its cut and starting positions, from which r²SCAN relaxed it, with its middle held. A reconstruction may have been missed.", "The values leave out spin–orbit coupling.", "The remaining notes are on the crystal's structure and ground state.", "A crystal with this formula and space group has been made, but this one began from another, predicted structure, and needn't have the same arrangement of atoms.", "r²SCAN can choose the wrong magnetic order, or give one to a crystal that really has none."], "caution": "Some of these results are doubtful; see the notes after them.", "structure": {"cell": {"a": 4.912, "b": 5.89, "c": 6.534, "alpha": 74.04, "beta": 91.72, "gamma": 70.98}, "sites": [["Cu", "2i", 0.1516, 0.2895, 0.1913], ["W", "2i", 0.3284, 0.3462, 0.6414], ["O", "2i", 0.0522, 0.2828, 0.4793], ["O", "2i", 0.1513, 0.3783, 0.8838], ["O", "2i", 0.4145, 0.957, 0.2545], ["O", "2i", 0.4515, 0.4478, 0.3432]], "relaxed_in": "r²SCAN", "starting_structure": "a calculated one from the Alexandria database", "slab": {"atoms": 120, "thickness_A": 21.1, "surface_cell": {"a": 6.32, "b": 12.77, "gamma": 91.5}}}, "values": {"surface_energy_J_per_m2": 0.44, "ionisation_energy_eV": 7.56, "electron_affinity_eV": 5.89, "ionisation_energy_hse06_eV": 8.67, "electron_affinity_hse06_eV": 4.77, "gap_at_face_eV": 1.4, "filled_surface_states_above_valence_top_eV": 0.27, "tensile_surface_stress_averaged_over_directions_N_per_m": 0.9, "outer_atoms_move_out_from_slab_middle_A": {"O": -0.63}, "moment_within_spheres_of_topmost_atoms_μB": {"Cu": 0.61}, "their_moment_within_spheres_in_the_crystal_μB": {"Cu": 0.67}}, "ground_state": {"method": "r²SCAN", "program": "dft", "energy_above_hull_meV_per_atom": 45, "magnetic_order": "antiferromagnetic"}, "notes_on_the_results": {"notes": ["Relaxing moves O atoms by up to 1.0 Å, so the values are of a face that has rearranged, and may no longer end as it was cut.", "The cut breaks 5.0 Cu–O (2.31 Å) and 5.0 W–O (1.89 to 2.05 Å) bonds per nm², for the two new faces together.", "Another cut of this face gives 0.44 J/m².", "The remaining notes are on the crystal's structure and ground state.", "Another structure of this formula, a measured one (COD 2101692) in space group P-1 too but with its atoms arranged differently, lies 40 meV per atom below the crystal.", "Without a U, the gap in r²SCAN of a compound with moments on an open d shell can be several times too narrow."]}, "run_times": {"this_property": ["The learned potential PET-OMat, first guess at the structure, which DFT may not use (24 atoms): 9 s on 4 vCPUs (AMD EPYC).", "The learned potential PET-OMat, screening and relaxations of candidate slabs, 4 runs: from 80 s (at most 96 atoms, 1 face) to 8.8 min (at most 96 atoms, 13 faces) on 16 vCPUs (AMD EPYC), summing to 22 min.", "r²SCAN relaxation in a fixed cell, 10 runs (spin-polarised, cell with vacuum): from 47 s (24 atoms, 12 k-points, 6 steps) to 6.5 min (120 atoms, 6 k-points, 7 steps) on 16 vCPUs (Intel Xeon), summing to 32 min.", "r²SCAN single point, 18 runs (spin-polarised): from 17 s (24 atoms, 48 k-points) to 5.7 min (120 atoms, 8 k-points, cell with vacuum) on 16 vCPUs (Intel Xeon), summing to 31 min.", "r²SCAN single point with band energies, 6 runs (spin-polarised): from 8 s (24 atoms, 24 k-points, bands at 1 k-point) to 7.0 min (120 atoms, 8 k-points, bands at 17 k-points, cell with vacuum) on 16 vCPUs (Intel Xeon), summing to 29 min.", "HSE06 single point with band energies (24 atoms, 24 k-points, bands at 6 k-points, spin-polarised): 82 s on 16 vCPUs (Intel Xeon).", "HSE06 single point, 5 runs (spin-polarised, cell with vacuum): from 2.7 min to 4.7 min (both of those: 72 atoms, 2 k-points) on 16 vCPUs (Intel Xeon), summing to 16 min.", "Together these used 35 vCPU-hours.", "These runs were for 5 cuts of its faces together."]}}